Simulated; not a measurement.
{"material": "amorphous B₂O₃ on monolayer MoSe₂", "family": "amorphous insulators on monolayer channels", "design": {"channel": "MoSe2", "host": "B", "guest": null, "share": 0.2, "nitrogen": 0}, "what": "one periodic stack of amorphous B₂O₃ and monolayer MoSe₂, with two interfaces", "formula": "Mo12B62H8O97Se24", "method": "A stack is periodic, with one perfect trigonal prismatic sheet of 12 formula units between the two faces of a film of the insulator. The film was melted and quenched alone by the learned potential PET-MAD, with every mass set to 25 u, and four hydrogens on each face, which extra anions balance (two H₂O in an oxide). Restraints kept it within 21 Å, the anions apart, and each hydrogen on an anion near its face. That potential, with D3's dispersion, laid the sheet on the film and set the stack's height. Then r²SCAN+rVV10 relaxed its atoms for up to about eight steps at Γ, and r²SCAN at one other k-point lined up the sheet and the film's middle by the potentials at their atoms. The insulator's edges are medians over 6 cells of the glass alone, which PET-MAD quenched and r²SCAN relaxed. They are from PBE0 with 1/ε∞ of exact exchange, in one snapshot of PET-MAD's zero-point and 300 K vibrations. The sheet is cut from the 2H crystal, as r²SCAN+rVV10 relaxes that. Its edges are the free sheet's in HSE06, each moved as spin–orbit coupling moves r²SCAN's. The code is our DFT code, but for the crystal, the spin–orbit shifts and the glass's ε∞, which are VASP's.", "check_against_measurements": {"summary": "This method failed its check, against 20 barriers for holes by photoemission on MoS₂ and WS₂ of one or more layers. A change of insulator was 1.31 eV off (root mean square), where 0.5 was allowed and predicting no change gives 1.28. The values were 1.0 eV off, and the worst, one each of TiO₂ and ZnO, 2.5 eV. Three changes of channel on silica were 0.95 eV off, against 0.57. Six conduction edges by internal photoemission were from 0.4 eV too low to 1.4 eV too high. These figures are from before hydrogen was tethered to the anions in the melt. The channel's gap, which the barrier for electrons subtracts, is unchecked, as are the density, the permittivity and the bonds.", "properties": {}}, "caveats": ["The barriers rest on the dipoles of the film's faces, which the potential and the assumed amount of hydrogen set, and the standard errors leave that out. The potential feels no long-range field, and nothing keeps a film unpolarised. So a stack's barriers are for the film's middle, between faces whose own can differ by 2 eV. An insulator that is grown on a sheet may meet it quite differently, and its screening of the sheet's gap isn't included.", "A stack has a gap if r²SCAN gives it over 0.3 eV at its one k-point. The others are averaged in, and the mean is unsound if they are the majority.", "By our own rule, a cell is partly crystallised if its cations' strongest Bragg peak is over half a perfect crystal's. Glassy ones have 0.15 to 0.4 of it, and some lie between.", "The hybrid's gaps of these glasses can miss those of real films by about 2 eV either way. Silica's is 9.9 eV against a measured 8.9 (Afanas'ev and Stesmans, 2000).", "The quick quench leaves defects in some films, such as molecules of water, or silicon with under four anions."], "this_stack": {"electron_barrier_ev": 2.784, "hole_barrier_ev": 5.801, "r2scan_gap_at_one_k_point_ev": 2.006}, "mean_of_all_stacks": {"electron_barrier_ev": 3.11, "hole_barrier_ev": 5.475, "percent_with_a_gap": 100.0}, "partly_crystallised": false, "strongest_bragg_peak_of_the_cations": 0.164, "closest_pair_across_without_hydrogen": {"atoms": "Se–O", "angstrom": 3.14}, "hydrogens_on_no_anion": 0, "oxygens_with_two_or_more_hydrogens": 0, "quench_ps": 15.0, "structure_from_learned_potential": {"lattice_angstrom": [[11.46, 0.0, 0.0], [-5.73, 9.924, 0.0], [0.0, 0.0, 28.573]], "sites_fractional": [["Mo", 0.1601, 0.6598, 0.0588], ["Se", 0.8263, 0.3259, 0.9996], ["Se", 0.8267, 0.3272, 0.114], ["Mo", 0.3265, 0.9933, 0.0593], ["Se", 0.9952, 0.661, 0.0], ["Se", 0.9927, 0.6592, 0.1162], ["Mo", 0.1605, 0.1596, 0.0584], ["Se", 0.8273, 0.8261, 0.0006], ["Se", 0.8277, 0.8265, 0.116], ["Mo", 0.3269, 0.4937, 0.059], ["Se", 0.9938, 0.159, 0.0001], ["Se", 0.9943, 0.1613, 0.1159], ["Mo", 0.4938, 0.8262, 0.0593], ["Se", 0.1615, 0.4944, 0.0005], ["Se", 0.1586, 0.4925, 0.1166], ["Mo", 0.4936, 0.3266, 0.0588], ["Se", 0.1613, 0.9934, 0.0006], ["Se", 0.1594, 0.9935, 0.1165], ["Mo", 0.6603, 0.6599, 0.0587], ["Se", 0.3274, 0.3273, 0.0009], ["Se", 0.3264, 0.3263, 0.1166], ["Mo", 0.8279, 0.993, 0.0586], ["Se", 0.4936, 0.6603, 0.0011], ["Se", 0.4939, 0.6596, 0.1169], ["Mo", 0.6595, 0.1589, 0.0579], ["Se", 0.3272, 0.8273, 0.0017], ["Se", 0.3265, 0.826, 0.1171], ["Mo", 0.8274, 0.4944, 0.0575], ["Se", 0.4917, 0.159, 0.0012], ["Se", 0.4948, 0.1605, 0.1168], ["Mo", 0.9946, 0.8267, 0.0584], ["Se", 0.6592, 0.4934, 0.0003], ["Se", 0.6617, 0.4937, 0.1164], ["Mo", 0.9942, 0.3268, 0.0577], ["Se", 0.6606, 0.9915, 0.0011], ["Se", 0.6616, 0.9944, 0.1166], ["O", 0.9137, 0.7474, 0.4735], ["B", 0.6716, 0.4699, 0.7663], ["O", 0.3185, 0.665, 0.3063], ["B", 0.7642, 0.5422, 0.5415], ["B", 0.5596, 0.5288, 0.4336], ["B", 0.1945, 0.6035, 0.7348], ["O", 0.4428, 0.4809, 0.4574], ["B", 0.5841, 0.1757, 0.8795], ["O", 0.1216, 0.4669, 0.7358], ["B", 0.3677, 0.1492, 0.5249], ["O", 0.1922, 0.5084, 0.5323], ["B", 0.4563, 0.0707, 0.5856], ["O", 0.7239, 0.1495, 0.7989], ["O", 0.2244, 0.0587, 0.3999], ["B", 0.7215, 0.4635, 0.4017], ["O", 0.3313, 0.6626, 0.7264], ["B", 0.8945, 0.9639, 0.8166], ["O", 0.619, 0.4521, 0.4298], ["O", 0.9817, 0.8704, 0.2284], ["B", 0.5053, 0.8396, 0.3728], ["O", 0.6796, 0.0602, 0.6056], ["O", 0.1746, 0.2507, 0.7357], ["O", 0.8554, 0.2222, 0.2061], ["O", 0.959, 0.9416, 0.8513], ["O", 0.4676, 0.1698, 0.5559], ["O", 0.5393, 0.1574, 0.8341], ["O", 0.1358, 0.1955, 0.6073], ["B", 0.2107, 0.5673, 0.2809], ["O", 0.4302, 0.0928, 0.2585], ["B", 0.2318, 0.7142, 0.6314], ["B", 0.3597, 0.4187, 0.4934], ["O", 0.0099, 0.2875, 0.5152], ["O", 0.5157, 0.4365, 0.6854], ["B", 0.3988, 0.7653, 0.6952], ["O", 0.1036, 0.6936, 0.6317], ["O", 0.576, 0.6624, 0.6898], ["O", 0.5685, 0.7763, 0.3538], ["O", 0.566, 0.2829, 0.3078], ["B", 0.6903, 0.339, 0.2872], ["O", 0.6171, 0.2233, 0.4658], ["O", 0.1502, 0.2359, 0.3179], ["B", 0.9408, 0.6467, 0.4832], ["B", 0.1839, 0.7284, 0.4758], ["B", 0.8348, 0.5599, 0.6259], ["O", 0.9664, 0.2417, 0.7155], ["O", 0.744, 0.7806, 0.2331], ["B", 0.7558, 0.0653, 0.8222], ["O", 0.7734, 0.4755, 0.2908], ["O", 0.9043, 0.1171, 0.5971], ["O", 0.5025, 0.5461, 0.3418], ["O", 0.5096, 0.8659, 0.4194], ["O", 0.782, 0.1539, 0.5347], ["B", 0.8247, 0.3094, 0.2274], ["B", 0.2025, 0.3282, 0.6181], ["B", 0.2231, 0.361, 0.2983], ["O", 0.5159, 0.0642, 0.7588], ["B", 0.2456, 0.3086, 0.7749], ["O", 0.5359, 0.8423, 0.6954], ["O", 0.3999, 0.4183, 0.5387], ["B", 0.8577, 0.9366, 0.7342], ["O", 0.7885, 0.4263, 0.6335], ["B", 0.453, 0.4209, 0.6427], ["O", 0.9804, 0.0445, 0.7236], ["B", 0.3544, 0.8792, 0.5285], ["B", 0.1997, 0.5225, 0.5799], ["O", 0.0523, 0.6482, 0.4649], ["O", 0.4843, 0.8356, 0.9009], ["O", 0.6175, 0.2919, 0.903], ["O", 0.1422, 0.0852, 0.2599], ["B", 0.0396, 0.1804, 0.726], ["O", 0.2052, 0.9247, 0.2345], ["O", 0.5787, 0.3376, 0.7633], ["B", 0.3279, 0.9624, 0.2542], ["B", 0.177, 0.8108, 0.7285], ["O", 0.5361, 0.4525, 0.605], ["O", 0.2877, 0.9113, 0.7492], ["O", 0.7771, 0.6808, 0.3007], ["B", 0.6966, 0.6796, 0.265], ["O", 0.7822, 0.5011, 0.7951], ["O", 0.7587, 0.8856, 0.7017], ["B", 0.6407, 0.1285, 0.6349], ["O", 0.8838, 0.4367, 0.21], ["O", 0.4398, 0.8803, 0.342], ["O", 0.8976, 0.6572, 0.6602], ["O", 0.1486, 0.5954, 0.2463], ["O", 0.2808, 0.7474, 0.4434], ["O", 0.6063, 0.6515, 0.4121], ["O", 0.0661, 0.0065, 0.3368], ["O", 0.3214, 0.3805, 0.6415], ["B", 0.5232, 0.4551, 0.558], ["O", 0.1497, 0.4098, 0.6078], ["O", 0.8497, 0.5386, 0.5085], ["O", 0.84, 0.8802, 0.778], ["B", 0.0963, 0.9903, 0.3817], ["O", 0.3486, 0.1116, 0.3307], ["O", 0.815, 0.601, 0.5836], ["O", 0.2207, 0.7952, 0.518], ["B", 0.7924, 0.11, 0.5785], ["O", 0.1335, 0.6781, 0.741], ["O", 0.6323, 0.4924, 0.5297], ["O", 0.3821, 0.3497, 0.7768], ["O", 0.0913, 0.9723, 0.4823], ["B", 0.4523, 0.1635, 0.2992], ["B", 0.0177, 0.1179, 0.5835], ["O", 0.3523, 0.4072, 0.2831], ["O", 0.0999, 0.8281, 0.6959], ["O", 0.8819, 0.0112, 0.2251], ["B", 0.8715, 0.8882, 0.2294], ["O", 0.7745, 0.3833, 0.4103], ["B", 0.1146, 0.0346, 0.5243], ["O", 0.3258, 0.7945, 0.6638], ["B", 0.8782, 0.2417, 0.5048], ["B", 0.7722, 0.5697, 0.3206], ["O", 0.1853, 0.3265, 0.8129], ["O", 0.7299, 0.2634, 0.2629], ["B", 0.6254, 0.7971, 0.6977], ["O", 0.387, 0.9389, 0.5715], ["B", 0.9993, 0.8727, 0.455], ["B", 0.4945, 0.197, 0.4496], ["O", 0.7716, 0.5588, 0.3673], ["O", 0.7291, 0.217, 0.6672], ["O", 0.8482, 0.2838, 0.4644], ["O", 0.3934, 0.1827, 0.4788], ["B", 0.0016, 0.3741, 0.7163], ["B", 0.3469, 0.1167, 0.3788], ["B", 0.4398, 0.278, 0.7616], ["O", 0.9209, 0.4166, 0.6956], ["O", 0.6593, 0.961, 0.8494], ["O", 0.6677, 0.5725, 0.7445], ["O", 0.5645, 0.5802, 0.2606], ["O", 0.9946, 0.8939, 0.4082], ["O", 0.1613, 0.4348, 0.2929], ["O", 0.878, 0.0764, 0.8177], ["B", 0.5871, 0.5583, 0.7067], ["B", 0.3872, 0.0416, 0.7519], ["O", 0.3437, 0.8556, 0.2662], ["O", 0.011, 0.0338, 0.5482], ["O", 0.5895, 0.0753, 0.9033], ["O", 0.3607, 0.1448, 0.7505], ["O", 0.2637, 0.6485, 0.5984], ["O", 0.4654, 0.1719, 0.4027], ["B", 0.1246, 0.1111, 0.3057], ["O", 0.2414, 0.097, 0.5426], ["B", 0.5771, 0.9579, 0.884], ["B", 0.5936, 0.1254, 0.7965], ["O", 0.2237, 0.3564, 0.4853], ["B", 0.8786, 0.6142, 0.8121], ["O", 0.9672, 0.7124, 0.8324], ["B", 0.1106, 0.9618, 0.2413], ["B", 0.4733, 0.5143, 0.2954], ["B", 0.7434, 0.2947, 0.4474], ["B", 0.563, 0.6604, 0.369], ["O", 0.451, 0.9025, 0.4953], ["B", 0.3701, 0.8017, 0.3047], ["B", 0.1396, 0.3845, 0.51], ["B", 0.034, 0.7274, 0.6634], ["B", 0.8123, 0.3521, 0.6662], ["B", 0.414, 0.8389, 0.4525], ["O", 0.5138, 0.1086, 0.6292], ["H", 0.1892, 0.6911, 0.2409], ["H", 0.974, 0.0838, 0.2231], ["H", 0.8139, 0.1327, 0.2193], ["H", 0.8776, 0.4992, 0.2309], ["H", 0.2433, 0.3592, 0.8397], ["H", 0.9692, 0.8628, 0.846], ["H", 0.43, 0.8416, 0.9255], ["H", 0.6129, 0.3566, 0.8828]]}, "structure_after_r2scan": {"lattice_angstrom": [[11.46, 0.0, 0.0], [-5.73, 9.924, 0.0], [0.0, 0.0, 28.573]], "sites_fractional": [["Mo", 0.105, 0.6314, 0.0632], ["Se", 0.7713, 0.2982, 0.0047], ["Se", 0.7713, 0.2977, 0.1206], ["Mo", 0.2725, 0.9658, 0.0635], ["Se", 0.9388, 0.632, 0.0048], ["Se", 0.939, 0.6332, 0.121], ["Mo", 0.1061, 0.1326, 0.0626], ["Se", 0.7719, 0.7982, 0.0049], ["Se", 0.7732, 0.7994, 0.1213], ["Mo", 0.2721, 0.4658, 0.0632], ["Se", 0.9389, 0.1321, 0.0045], ["Se", 0.9396, 0.1323, 0.1204], ["Mo", 0.4397, 0.7985, 0.0634], ["Se", 0.1057, 0.4656, 0.0048], ["Se", 0.1049, 0.465, 0.1213], ["Mo", 0.4391, 0.2989, 0.0635], ["Se", 0.1064, 0.9657, 0.0047], ["Se", 0.1058, 0.9666, 0.1209], ["Mo", 0.6057, 0.632, 0.0635], ["Se", 0.2735, 0.2998, 0.0049], ["Se", 0.2717, 0.2987, 0.1213], ["Mo", 0.7727, 0.9653, 0.0629], ["Se", 0.4395, 0.6321, 0.0052], ["Se", 0.4389, 0.6318, 0.1216], ["Mo", 0.6048, 0.1313, 0.063], ["Se", 0.2724, 0.7989, 0.0056], ["Se", 0.2724, 0.7981, 0.1214], ["Mo", 0.7721, 0.4655, 0.063], ["Se", 0.4379, 0.1319, 0.0055], ["Se", 0.439, 0.132, 0.1217], ["Mo", 0.9393, 0.7992, 0.0628], ["Se", 0.6052, 0.4655, 0.0051], ["Se", 0.6062, 0.4654, 0.1216], ["Mo", 0.9389, 0.2989, 0.0628], ["Se", 0.606, 0.9651, 0.0052], ["Se", 0.6063, 0.9655, 0.1214], ["O", 0.9629, 0.779, 0.4812], ["B", 0.675, 0.4961, 0.7631], ["O", 0.3493, 0.6501, 0.3197], ["B", 0.7674, 0.5477, 0.5253], ["B", 0.5398, 0.4722, 0.431], ["B", 0.1958, 0.6274, 0.7304], ["O", 0.412, 0.4056, 0.4487], ["B", 0.5267, 0.1582, 0.88], ["O", 0.1226, 0.4899, 0.7304], ["B", 0.3684, 0.1585, 0.5216], ["O", 0.2153, 0.5289, 0.5386], ["B", 0.4522, 0.0879, 0.5861], ["O", 0.6932, 0.136, 0.803], ["O", 0.2534, 0.999, 0.4], ["B", 0.7193, 0.4306, 0.3986], ["O", 0.334, 0.6863, 0.7251], ["B", 0.8936, 0.0037, 0.8172], ["O", 0.5984, 0.3981, 0.4196], ["O", 0.0213, 0.878, 0.2344], ["B", 0.5385, 0.832, 0.3817], ["O", 0.6741, 0.0728, 0.6067], ["O", 0.1772, 0.2774, 0.7181], ["O", 0.9472, 0.2805, 0.2155], ["O", 0.9965, 0.9959, 0.8361], ["O", 0.4577, 0.1862, 0.5576], ["O", 0.5048, 0.1494, 0.8323], ["O", 0.1242, 0.1981, 0.6105], ["B", 0.2337, 0.545, 0.3001], ["O", 0.4676, 0.0659, 0.2604], ["B", 0.2562, 0.7385, 0.6299], ["B", 0.348, 0.4096, 0.4875], ["O", 0.0183, 0.3191, 0.5291], ["O", 0.5435, 0.4554, 0.6747], ["B", 0.4082, 0.7899, 0.695], ["O", 0.1263, 0.7107, 0.6235], ["O", 0.5767, 0.6745, 0.6809], ["O", 0.6042, 0.7678, 0.366], ["O", 0.597, 0.2605, 0.3094], ["B", 0.7156, 0.337, 0.2857], ["O", 0.6368, 0.2195, 0.4721], ["O", 0.2293, 0.2311, 0.3248], ["B", 0.9619, 0.6599, 0.4773], ["B", 0.2014, 0.7368, 0.4742], ["B", 0.8473, 0.5737, 0.6102], ["O", 0.9641, 0.266, 0.7085], ["O", 0.7938, 0.8221, 0.2477], ["B", 0.7232, 0.0608, 0.8324], ["O", 0.7734, 0.4747, 0.2887], ["O", 0.8913, 0.1016, 0.6021], ["O", 0.5338, 0.5414, 0.3448], ["O", 0.537, 0.8606, 0.428], ["O", 0.7907, 0.1528, 0.5369], ["B", 0.8835, 0.3466, 0.2297], ["B", 0.2331, 0.3217, 0.6165], ["B", 0.2765, 0.3569, 0.3064], ["O", 0.5028, 0.0772, 0.7554], ["B", 0.2413, 0.3239, 0.7597], ["O", 0.5454, 0.8585, 0.6957], ["O", 0.4078, 0.4424, 0.5312], ["B", 0.8521, 0.9634, 0.733], ["O", 0.7978, 0.4409, 0.6211], ["B", 0.4809, 0.4255, 0.632], ["O", 0.9762, 0.0693, 0.7216], ["B", 0.362, 0.8924, 0.5287], ["B", 0.245, 0.5429, 0.5854], ["O", 0.0712, 0.653, 0.4617], ["O", 0.4321, 0.8165, 0.9008], ["O", 0.5465, 0.2687, 0.9042], ["O", 0.2052, 0.0857, 0.2618], ["B", 0.0381, 0.204, 0.7165], ["O", 0.238, 0.9053, 0.2373], ["O", 0.5782, 0.365, 0.7646], ["B", 0.3584, 0.9375, 0.2578], ["B", 0.1722, 0.8321, 0.7207], ["O", 0.5596, 0.4909, 0.594], ["O", 0.2709, 0.9381, 0.7436], ["O", 0.8099, 0.6883, 0.3081], ["B", 0.7378, 0.7086, 0.2739], ["O", 0.7883, 0.5362, 0.7913], ["O", 0.765, 0.8889, 0.6984], ["B", 0.6385, 0.1468, 0.6343], ["O", 0.9239, 0.4707, 0.2116], ["O", 0.477, 0.8715, 0.3488], ["O", 0.9125, 0.6764, 0.6419], ["O", 0.1484, 0.5591, 0.2715], ["O", 0.3038, 0.751, 0.4455], ["O", 0.5966, 0.6083, 0.4217], ["O", 0.1149, 0.9955, 0.3358], ["O", 0.3504, 0.3283, 0.6287], ["B", 0.533, 0.4761, 0.5474], ["O", 0.2247, 0.4368, 0.6125], ["O", 0.8457, 0.5447, 0.4894], ["O", 0.8199, 0.9268, 0.7785], ["B", 0.1303, 0.9621, 0.3799], ["O", 0.3885, 0.0769, 0.3335], ["O", 0.828, 0.6058, 0.5662], ["O", 0.2304, 0.8084, 0.5155], ["B", 0.7886, 0.1088, 0.5817], ["O", 0.1335, 0.7007, 0.7339], ["O", 0.633, 0.498, 0.5163], ["O", 0.3806, 0.3812, 0.763], ["O", 0.0884, 0.0162, 0.4736], ["B", 0.4903, 0.1361, 0.301], ["B", 0.012, 0.125, 0.5846], ["O", 0.3957, 0.4218, 0.2816], ["O", 0.1018, 0.8433, 0.6839], ["O", 0.9516, 0.0448, 0.2328], ["B", 0.9244, 0.9156, 0.2386], ["O", 0.7802, 0.3585, 0.4095], ["B", 0.1157, 0.0722, 0.517], ["O", 0.3397, 0.8257, 0.6634], ["B", 0.8914, 0.2489, 0.5106], ["B", 0.7861, 0.5646, 0.3227], ["O", 0.1658, 0.3122, 0.7979], ["O", 0.7737, 0.2812, 0.2602], ["B", 0.6306, 0.808, 0.6935], ["O", 0.3864, 0.9568, 0.5707], ["B", 0.0239, 0.8922, 0.4541], ["B", 0.5121, 0.1669, 0.4526], ["O", 0.7806, 0.5378, 0.369], ["O", 0.73, 0.2428, 0.664], ["O", 0.8693, 0.2847, 0.4675], ["O", 0.4015, 0.1524, 0.4766], ["B", 0.0048, 0.3999, 0.7091], ["B", 0.3792, 0.0662, 0.381], ["B", 0.4413, 0.3067, 0.756], ["O", 0.9295, 0.4452, 0.6859], ["O", 0.6241, 0.9558, 0.8575], ["O", 0.6743, 0.5942, 0.7366], ["O", 0.6044, 0.6161, 0.266], ["O", 0.0196, 0.8814, 0.4063], ["O", 0.2011, 0.4163, 0.3125], ["O", 0.8525, 0.0867, 0.8361], ["B", 0.5987, 0.5763, 0.6971], ["B", 0.3783, 0.0641, 0.7472], ["O", 0.3629, 0.8283, 0.275], ["O", 0.0125, 0.0652, 0.543], ["O", 0.5226, 0.0543, 0.9043], ["O", 0.3619, 0.1738, 0.7449], ["O", 0.3015, 0.6682, 0.6047], ["O", 0.492, 0.1153, 0.408], ["B", 0.1875, 0.1064, 0.3079], ["O", 0.2444, 0.1381, 0.534], ["B", 0.5254, 0.9425, 0.8873], ["B", 0.5679, 0.1215, 0.7969], ["O", 0.2136, 0.3696, 0.4851], ["B", 0.8912, 0.6592, 0.7941], ["O", 0.9881, 0.7723, 0.7984], ["B", 0.1551, 0.9571, 0.2439], ["B", 0.5114, 0.5294, 0.2971], ["B", 0.7588, 0.2844, 0.4497], ["B", 0.5821, 0.6426, 0.3774], ["O", 0.4648, 0.9097, 0.4992], ["B", 0.3995, 0.7857, 0.3138], ["B", 0.1478, 0.4057, 0.5166], ["B", 0.0471, 0.7443, 0.6506], ["B", 0.8187, 0.3755, 0.6579], ["B", 0.4356, 0.8414, 0.4572], ["O", 0.511, 0.1261, 0.6294], ["H", 0.1797, 0.6494, 0.2604], ["H", 0.0442, 0.1065, 0.2245], ["H", 0.9059, 0.1891, 0.2271], ["H", 0.8802, 0.5138, 0.2267], ["H", 0.2138, 0.3373, 0.8271], ["H", 0.0105, 0.9271, 0.8215], ["H", 0.3673, 0.8161, 0.9225], ["H", 0.5475, 0.3368, 0.8843]]}, "definitions": "The barrier for holes is the channel's valence edge less the insulator's, and that for electrons is the insulator's conduction edge less the channel's. By our own rule, the glass's valence edge passes over one filled level for every 20 anions, which in oxides usually puts it 0.2 to 0.7 eV under the highest, and with nitrogen can put it further. Its conduction edge passes over up to as many empty levels that are spread over fewer than ten atoms.", "run_times": ["r²SCAN and HSE06 on the channel in our DFT code, 2 runs (3 to 12 atoms): 10 to 58 s each on 16 vCPUs (AMD EPYC).", "melt, quench and vibrations of the glass with PET-MAD, 6 runs (130 atoms): 1,594 to 1,760 s each on 4 vCPUs (Intel Xeon).", "r²SCAN relaxation of the glass in our DFT code, 6 runs (130 atoms): 505 to 1,236 s each on 16 vCPUs (AMD EPYC, Intel Xeon).", "levels of the glass in our DFT code, once with HSE06 and twice with dielectric-dependent PBE0, 6 runs (130 atoms): 222 to 370 s each on 16 vCPUs (AMD EPYC, Intel Xeon).", "melt and quench of the film with PET-MAD, 16 runs (167 atoms): 1,559 to 3,298 s each on 4 vCPUs (AMD EPYC, Intel Xeon).", "relaxation of the sheet on the film with PET-MAD and D3, 16 runs (203 atoms): 794 to 1,612 s each on 4 vCPUs (AMD EPYC).", "r²SCAN+rVV10 relaxation of the stack in our DFT code, 16 runs (203 atoms): 76 to 154 s each on 16 vCPUs (AMD EPYC, Intel Xeon)."]}